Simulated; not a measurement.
{"formula": "Zr3Au4Zn4", "space_group": "Immm", "property": "orbital make-up of the electronic states", "method": {"name": "r²SCAN, with Löwdin's projections of the states", "program": "our DFT code", "known_error": "In our tests on 61 crystals, our DFT code and VASP agreed within 0.05 eV on a centre and 1 point on a share nine times in ten, but another choice of orbitals often changes a share by 10 to 60% of itself, and typically moves a centre by 0.1 eV, or by 0.3 for an early metal's d and 0.7 for a metal's p."}, "notes": ["Our DFT code projects the states on free atoms' orbitals, made orthogonal by Löwdin's method, and our own script averages over energy, so counts and shares are approximate.", "A shell's centre is the mean energy of the middle 80% of its filled states, over all its element's atoms, and its marks are the means around their 10% and 90% points. Its count includes its share of the bonds, so a formally empty shell has one too.", "In our tests against measurement (in arXiv:1505.05245 and arXiv:2007.11150), r²SCAN put the d states of Zn and Cd 1.6 to 3.2 eV too high.", "Energies are from the Fermi level, and states are counted down to −12 eV, or −17 for Zr 4d and Zn 3d. A shell may have gaps between its marks, so its centre is a mean and needn't be a level. Weight in a distant band can pull a mark far out, and the centre too.", "Densities of states are of both spins, and are converged to about 5%, except beside narrow peaks and in dips. Those at the Fermi level are averaged over about 0.1 eV, so beside a steep edge they take in its tail.", "The rest of the states lies in shells that aren't named, such as most elements' outer s, or in no orbital, as between the atoms. Most metals' empty p shells aren't projected on, so their neighbours' counts and shares take in part of that weight.", "These states are calculated without spin–orbit coupling, which would split Au 5d."], "values": {"filled_shells": {"Zr 4d": {"electrons_per_atom": 3.3, "centre_eV": -2.18, "lower_mark_eV": -6.2, "upper_mark_eV": -0.3}, "Au 5d": {"electrons_per_atom": 9.6, "centre_eV": -5.21, "lower_mark_eV": -6.7, "upper_mark_eV": -3.7}, "Zn 3d": {"electrons_per_atom": 10.0, "centre_eV": -7.54, "lower_mark_eV": -7.9, "upper_mark_eV": -6.6}}, "states_at_the_fermi_level_per_eV_per_atom": 0.47, "mean_states_per_eV_per_atom_in_ranges_from_the_fermi_level": {"−1.5 to 0 eV": 0.56, "−0.3 to 0 eV": 0.52, "0 to 0.3 eV": 0.5, "0 to 1.5 eV": 0.47}, "shares_at_the_fermi_level_percent": {"Zr 4d": 60, "Au 5d": 6, "Zn 3d": 1, "the rest": 33}, "states_at_the_fermi_level_per_eV_per_atom_of_its_element": {"Zr 4d": 1.03, "Au 5d": 0.074, "Zn 3d": 0.008}}, "structure": {"cell": {"a": 3.027, "b": 4.466, "c": 28.397}, "sites": [["Zr", "2a", 0, 0, 0], ["Zr", "4j", 0.5, 0, 0.36], ["Au", "4i", 0, 0, 0.4513], ["Au", "4j", 0.5, 0, 0.1852], ["Zn", "4i", 0, 0, 0.2644], ["Zn", "4j", 0.5, 0, 0.0935]], "relaxed_in": "r²SCAN", "starting_structure": "a calculated one from the Alexandria database"}, "ground_state": {"method": "r²SCAN", "program": "our DFT code", "energy_above_hull_meV_per_atom": 29, "magnetic_order": "none"}, "notes_on_the_results": {"notes": ["Within 1.5 eV of the Fermi level the density of states, per eV and atom and averaged over about 0.1 eV, is highest (0.68) at −0.85 eV. It stays above half of that from −2.03 to +0.78 eV, which reaches beyond those 1.5 eV. Within 1.5 eV of the Fermi level it is lowest (0.33) at +0.85 eV."]}, "run_times": {"this_property": ["Our DFT code, r²SCAN single point with density of states (11 atoms, 12×12×12 k-mesh, 22×22×22 k-mesh for the density of states): 2.2 min on 16 vCPUs (AMD EPYC)."]}}